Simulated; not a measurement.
{"formula": "Ba3Pt4Al4", "space_group": "Cmcm", "property": "electric field gradients and quadrupole couplings", "method": {"name": "r²SCAN", "program": "dft", "known_error": "These runs use's own PAW data, which differ from the ground state's."}, "notes": ["The gradients are for atoms at rest. Vzz is the tensor's principal value of largest size. A coupling is the size of eQVzz/h, for the isotope's tabulated quadrupole moment Q (Stone, IAEA, INDC(NDS)-0833, 2021). A site's number counts its element's sites in the structure's order.", "Spin–orbit coupling is left out, which can move the gradients at and beside Pt. In our tests it moved some heavy elements' by next to nothing, and Bi's in Bi₂Se₃ by over half."], "caution": "Some of these results are doubtful; see the notes after them.", "structure": {"cell": {"a": 10.707, "b": 8.179, "c": 12.011}, "sites": [["Ba", "4c", 0, 0.0085, 0.25], ["Ba", "8e", 0.22, 0, 0], ["Pt", "8f", 0, 0.3113, 0.5735], ["Pt", "8g", 0.189, 0.3322, 0.25], ["Al", "8f", 0, 0.385, 0.1273], ["Al", "8g", 0.1328, 0.6333, 0.25]], "relaxed_in": "r²SCAN", "starting_structure": "a calculated one from the Materials Project"}, "values": {"sites": {"Ba1": {"Vzz_1e21_V_per_m2": -18.5, "asymmetry": 0.81, "isotope": "137Ba", "quadrupole_coupling_size_MHz": 106, "highest_NQR_line_MHz": 58.4}, "Ba2": {"Vzz_1e21_V_per_m2": 3.58, "asymmetry": 0.7, "isotope": "137Ba", "quadrupole_coupling_size_MHz": 20.4, "highest_NQR_line_MHz": 11.0}, "Pt1": {"Vzz_1e21_V_per_m2": -24.3, "asymmetry": 0.27, "Vzz_axis": "at 32° to its shortest bond (to Al)"}, "Pt2": {"Vzz_1e21_V_per_m2": -26.0, "asymmetry": 0.17, "Vzz_axis": "towards a neighbouring Al"}, "Al1": {"Vzz_1e21_V_per_m2": -1.09, "asymmetry": 0.28, "isotope": "27Al", "quadrupole_coupling_size_MHz": 3.88, "highest_NQR_line_MHz": 1.15}, "Al2": {"Vzz_1e21_V_per_m2": -0.76, "asymmetry": 0.79, "isotope": "27Al", "quadrupole_coupling_size_MHz": 2.68, "highest_NQR_line_MHz": 0.734}}}, "ground_state": {"method": "r²SCAN", "program": "dft", "energy_above_hull_meV_per_atom": 16, "magnetic_order": "none"}, "notes_on_the_results": {"notes": ["By Löwdin's projections in the DFT code, Pt1's d orbitals hold 9.13 electrons, and dxy + dx²−y² − (dxz + dyz)/2 − dz² is +0.11, with z along the axis of Vzz; Pt2's d orbitals hold 9.14 electrons, and dxy + dx²−y² − (dxz + dyz)/2 − dz² is +0.11, with z along the axis of Vzz. These counts move charge from anions to cations, so they compare only between sites with like neighbours, and to about 0.03 electron. A positive imbalance makes Vzz more positive, but uneven p orbitals, which aren't counted, often outweigh it.", "The gradient at Pt1 and Pt2 is what is left of large parts that cancel.", "At Ba1, Ba2, Al1 and Al2, a coarser mesh of k-points may change the gradient by up to a quarter, or by 0.04 × 10²¹ V/m² where it is small.", "We haven't compared a gradient at Pt1 and Pt2 with measurement, so the known error doesn't cover it.", "Where the asymmetry is near 1, Vzz's sign and axis say little."]}, "run_times": {"this_property": ["r²SCAN single point with electric field gradients (22 atoms, 400 k-points): 4.7 min on 4 vCPUs (Intel Xeon).", "r²SCAN single point with electric field gradients on a coarser k-mesh as a check (22 atoms, 180 k-points): 2.2 min on 4 vCPUs (Intel Xeon).", "r²SCAN single point (22 atoms, 180 k-points): 23 s on 16 vCPUs (AMD EPYC).", "Together these used 33 vCPU-minutes."]}}